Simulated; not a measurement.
{"material": "amorphous SiO₂/largely crystalline HfO₂ with an oxide layer of 75% Sr and 25% B", "family": "dipole layers between amorphous silica and largely crystalline hafnia", "design": {"dopant": "B", "codopant": "Sr", "share": 75}, "added_cations_1e14_per_cm2": {"B": 1.81, "Sr": 5.44}, "method": "Learned potentials made this structure. NEP89 quenched the two films, and PET-MAD relaxed them, and then, with every mass set to 25 u, melted the middle of the stack at 5000 K, held it at 3200 K for 4.5 ps, cooled it to 1400 K in 9 ps and then to 100 K, and relaxed it. r²SCAN at 500 eV (PAW, Γ point, dipole correction) then relaxed it for up to 12 steps, towards 0.12 eV/Å. Atoms tagged 0 stayed where the potentials put them, and those tagged 2 moved as one body. The undoped stacks' and crystalline oxides' values were calculated beforehand in the DFT code, with the same PAW files. A threshold shift is the vacuum step of a blank, which is the same stack with a layer of HfO₂, less this stack's.", "check_against_measurements": "This method missed its check: for six elements, differences between mean shifts were 0.32 V off, where 0.25 was allowed and predicting no change gives 0.44. That supports a large change's direction, and not its size. The other quantities are unchecked. No measured shift was compared for B. Measured with Sr alone, in other stacks: the most negative of five caps of unknown dose (Kirsch et al., Applied Physics Letters, 2008), whose shifts were 0.25 to 0.6 V in size (Sivasubramani et al., VLSI Symposium 2007).", "limits": "There is no silicon channel, gate metal or fixed charge, and the layer was put at the interface by hand. The potentials have no explicit long-range electrostatics. PET-MAD's energies favour large dipoles more than r²SCAN's do, so it probably exaggerates differences between layers. The slab's free faces can set its gap. The melt's height is fixed by an assumed volume for each oxide, which the added thickness mostly repeats.", "note": "This is one small glass. Its step scatters from glass to glass by 0.6 to 1.2 V, depending on the layer, so only the mean of many is a prediction. A state's shares are as the DFT code divides it among the atoms, and another division would give other shares.", "zero_of_the_shifts": "The blank only adds HfO₂ to HfO₂, which should shift nothing, yet its vacuum step lies 0.26 ± 0.05 V from that of the stack with no layer, for an unknown cause. So the zero of these shifts is unsure by about that much, and those from the blank were mostly more negative than the measured ones.", "threshold_shift_of_all_cells_V": {"mean": -0.932, "standard_error": 0.089, "cells": 127, "mean_from_the_stack_with_no_layer": -0.661}, "r2SCAN": {"vacuum_step_hafnia_less_silica_eV": 0.501, "slab_gap_eV": 3.061, "highest_filled_state_shares": {"Si": 0.0, "O": 0.95, "Hf": 0.05, "Sr": 0.0, "B": 0.0}, "lowest_empty_state_shares": {"Si": 0.24, "O": 0.72, "Hf": 0.0, "Sr": 0.04, "B": 0.01}, "threshold_shift_V": -1.463, "largest_force_left_eV_per_angstrom": 0.096, "dopants": {"B": {"effective_coordination_number": 2.92, "oxygen_bond_angstrom": 1.369, "share_of_its_oxygens_on_Si": 0.33, "share_of_its_oxygens_on_Hf": 0.33}, "Sr": {"effective_coordination_number": 5.39, "oxygen_bond_angstrom": 2.5, "share_of_its_oxygens_on_Si": 0.3, "share_of_its_oxygens_on_Hf": 0.7}}, "Si_O_Si_bridges": 44, "oxygens_on_one_Si": 8, "O_O_bonds": 0}, "structure_from_the_learned_potentials": {"cell_angstrom": [10.5, 10.5, 29.0], "elements": "Si O Si O O Si Si O Si O O O O Si O Si O O O O Si O Si O O Si Si Si O O O O Si O O Si O O O Si O O O Si O Si O O O O O O O Si Si O O O O O O O Si Si Si O Si O O Si O O Hf Hf Hf Hf Hf O O O Hf Hf O Hf Hf O O O O O O Hf O O O O O O Hf Hf O Hf O O O O O O Hf O O O Hf O Hf O Hf Hf O O O O O Hf O Hf O O O O O Hf Hf O Hf Hf O O O O O O O O Sr O O Sr Sr O O O O B O Sr Sr B Sr O O", "tags": "11110010100100000000010111100001010100101010001010110011000111111111001122212222211122112112121211111212111212122212112122121212122112212111212211111111111111111", "positions_angstrom": [[7.047, 4.765, 9.073], [5.413, 2.668, 11.99], [0.168, 2.818, 16.493], [0.649, 9.728, 13.448], [0.617, 8.298, 5.755], [5.634, 7.336, 8.436], [5.438, 4.192, 11.503], [6.863, 6.361, 8.886], [10.236, 9.331, 12.198], [8.092, 10.269, 7.832], [0.619, 5.64, 5.891], [4.984, 7.996, 9.756], [3.835, 1.949, 5.265], [0.667, 4.243, 6.721], [4.625, 6.351, 7.61], [8.202, 0.136, 6.237], [4.425, 3.103, 7.507], [7.179, 9.641, 5.425], [0.771, 4.534, 8.32], [8.822, 2.155, 8.466], [4.677, 1.736, 8.345], [5.701, 4.28, 9.892], [8.435, 2.931, 7.099], [2.416, 8.718, 9.549], [6.822, 4.769, 12.213], [2.888, 6.032, 11.531], [3.09, 1.051, 10.878], [1.352, 7.004, 6.351], [7.817, 1.752, 6.114], [5.42, 7.312, 5.264], [9.778, 3.491, 6.399], [0.13, 9.453, 10.615], [3.579, 0.453, 5.908], [8.498, 2.602, 12.066], [2.006, 3.444, 6.289], [3.707, 8.62, 10.507], [9.753, 10.49, 5.757], [1.272, 7.04, 7.985], [3.405, 7.578, 11.751], [5.799, 8.831, 5.83], [3.919, 10.078, 11.17], [2.869, 7.014, 5.803], [2.738, 1.572, 12.318], [7.788, 0.97, 8.88], [6.238, 1.427, 8.669], [0.658, 9.84, 6.253], [8.279, 4.423, 10.093], [2.009, 0.063, 5.698], [0.014, 6.302, 10.204], [0.725, 9.852, 7.862], [7.962, 0.585, 10.403], [8.913, 10.275, 12.516], [3.978, 0.544, 7.486], [3.627, 3.347, 6.111], [10.447, 6.29, 11.822], [1.799, 0.727, 9.907], [5.976, 8.555, 7.423], [4.214, 4.76, 5.512], [7.401, 4.099, 7.622], [0.844, 3.843, 15.471], [9.836, 7.712, 12.365], [4.0, 1.888, 9.815], [8.274, 4.192, 11.699], [1.15, 5.896, 9.112], [8.039, 1.031, 11.936], [4.09, 5.012, 11.967], [1.211, 9.818, 9.418], [9.922, 1.612, 15.764], [4.566, 9.791, 5.347], [4.319, 6.324, 6.007], [1.878, 0.418, 15.702], [2.529, 5.738, 9.975], [6.87, 4.438, 22.204], [9.457, 2.684, 23.303], [4.207, 9.687, 23.296], [2.813, 6.049, 19.448], [9.459, 9.684, 23.3], [8.31, 0.938, 23.728], [5.461, 6.185, 21.72], [2.739, 6.187, 21.915], [1.623, 4.438, 22.207], [5.917, 6.285, 19.551], [4.355, 4.737, 19.429], [0.2, 2.838, 19.564], [9.456, 6.183, 23.302], [5.501, 4.44, 23.679], [9.348, 8.389, 19.649], [9.41, 4.372, 19.89], [0.25, 7.94, 23.669], [1.554, 4.473, 20.064], [7.471, 6.99, 15.634], [1.623, 7.938, 22.199], [4.269, 7.555, 19.612], [8.309, 4.438, 23.731], [5.803, 6.617, 17.315], [0.25, 4.433, 23.677], [2.893, 6.569, 17.584], [9.332, 1.318, 19.438], [4.402, 8.175, 16.789], [2.595, 0.818, 17.648], [1.364, 0.976, 20.062], [6.872, 7.932, 22.201], [9.629, 3.59, 17.494], [2.736, 2.69, 21.919], [3.914, 1.838, 16.746], [0.194, 6.441, 17.914], [3.975, 1.012, 19.318], [0.212, 2.68, 21.721], [5.27, 2.57, 19.604], [7.991, 6.183, 21.909], [6.624, 8.103, 20.123], [5.457, 2.696, 21.72], [6.873, 0.937, 22.201], [2.736, 9.688, 21.908], [10.32, 10.161, 19.657], [5.499, 0.939, 23.668], [7.918, 4.115, 18.427], [5.013, 9.685, 19.639], [8.31, 7.93, 23.728], [1.189, 2.355, 17.743], [7.986, 2.689, 21.914], [3.06, 7.941, 23.726], [6.541, 2.666, 18.114], [4.207, 2.689, 23.305], [1.419, 7.581, 20.003], [1.621, 0.937, 22.201], [3.145, 9.333, 17.979], [3.06, 0.936, 23.727], [7.952, 6.181, 18.795], [0.209, 9.688, 21.715], [5.501, 7.938, 23.672], [9.922, 6.464, 19.721], [1.426, 8.0, 17.263], [3.059, 4.441, 23.736], [4.208, 6.188, 23.305], [10.385, 10.15, 15.498], [5.459, 9.683, 21.713], [5.081, 1.799, 14.203], [6.341, 0.862, 20.143], [6.694, 4.345, 20.116], [0.216, 6.183, 21.722], [2.706, 8.118, 15.676], [0.25, 0.932, 23.675], [7.983, 9.685, 21.919], [6.177, 1.032, 16.285], [8.383, 9.953, 15.645], [5.159, 9.094, 15.199], [9.757, 5.734, 15.736], [2.796, 2.573, 14.609], [0.449, 9.877, 17.739], [5.772, 9.519, 17.829], [1.471, 5.949, 12.366], [7.329, 4.86, 16.593], [6.842, 6.122, 16.466], [9.448, 5.112, 12.366], [7.186, 8.757, 14.049], [3.119, 9.684, 13.917], [5.668, 1.797, 13.036], [7.974, 8.508, 17.66], [6.668, 0.82, 12.772], [0.007, 8.115, 15.828]]}, "structure_after_r2SCAN": {"cell_angstrom": [10.5, 10.5, 29.0], "elements": "Si O Si O O Si Si O Si O O O O Si O Si O O O O Si O Si O O Si Si Si O O O O Si O O Si O O O Si O O O Si O Si O O O O O O O Si Si O O O O O O O Si Si Si O Si O O Si O O Hf Hf Hf Hf Hf O O O Hf Hf O Hf Hf O O O O O O Hf O O O O O O Hf Hf O Hf O O O O O O Hf O O O Hf O Hf O Hf Hf O O O O O Hf O Hf O O O O O Hf Hf O Hf Hf O O O O O O O O Sr O O Sr Sr O O O O B O Sr Sr B Sr O O", "tags": "11110010100100000000010111100001010100101010001010110011000111111111001122212222211122112112121211111212111212122212112122121212122112212111212211111111111111111", "positions_angstrom": [[7.082, 4.766, 9.084], [5.492, 2.61, 12.051], [0.319, 2.534, 16.007], [0.915, 9.548, 13.241], [0.617, 8.298, 5.755], [5.634, 7.336, 8.436], [5.514, 4.118, 11.519], [6.863, 6.361, 8.886], [10.388, 9.234, 12.083], [8.092, 10.269, 7.832], [0.619, 5.64, 5.891], [5.079, 8.024, 9.774], [3.835, 1.949, 5.265], [0.667, 4.243, 6.721], [4.625, 6.351, 7.61], [8.202, 0.136, 6.237], [4.425, 3.103, 7.507], [7.179, 9.641, 5.425], [0.771, 4.534, 8.32], [8.822, 2.155, 8.466], [4.677, 1.736, 8.345], [5.772, 4.21, 9.902], [8.435, 2.931, 7.099], [2.562, 8.757, 9.388], [6.908, 4.695, 12.201], [2.955, 5.992, 11.489], [3.097, 1.079, 10.88], [1.352, 7.004, 6.351], [7.817, 1.752, 6.114], [5.42, 7.312, 5.264], [9.778, 3.491, 6.399], [0.236, 9.265, 10.494], [3.579, 0.453, 5.908], [8.657, 2.578, 11.961], [2.006, 3.444, 6.289], [3.756, 8.636, 10.458], [9.753, 10.49, 5.757], [1.272, 7.04, 7.985], [3.41, 7.56, 11.644], [5.799, 8.831, 5.83], [3.944, 10.094, 11.118], [2.869, 7.014, 5.803], [2.807, 1.645, 12.299], [7.788, 0.97, 8.88], [6.238, 1.427, 8.669], [0.658, 9.84, 6.253], [8.346, 4.46, 10.066], [2.009, 0.063, 5.698], [0.06, 6.261, 10.191], [0.725, 9.852, 7.862], [7.978, 0.542, 10.381], [9.152, 10.269, 12.39], [3.978, 0.544, 7.486], [3.627, 3.347, 6.111], [10.521, 6.241, 11.802], [1.796, 0.706, 9.93], [5.976, 8.555, 7.423], [4.214, 4.76, 5.512], [7.401, 4.099, 7.622], [0.951, 3.585, 14.989], [9.867, 7.655, 12.301], [3.996, 1.904, 9.794], [8.366, 4.16, 11.666], [1.192, 5.881, 9.106], [8.223, 1.005, 11.899], [4.18, 4.996, 11.923], [1.295, 9.79, 9.373], [10.059, 1.318, 15.315], [4.566, 9.791, 5.347], [4.319, 6.324, 6.007], [2.193, 0.396, 15.495], [2.587, 5.698, 9.927], [7.024, 4.106, 21.626], [9.611, 2.353, 22.725], [4.361, 9.355, 22.718], [2.958, 5.667, 18.848], [9.614, 9.352, 22.722], [8.464, 0.606, 23.15], [5.615, 5.854, 21.142], [2.893, 5.855, 21.337], [1.777, 4.106, 21.629], [6.062, 5.933, 18.985], [4.494, 4.405, 18.814], [0.306, 2.568, 19.024], [9.61, 5.852, 22.724], [5.655, 4.109, 23.101], [9.557, 8.047, 18.993], [9.51, 4.051, 19.388], [0.405, 7.608, 23.091], [1.689, 4.131, 19.509], [7.662, 6.616, 15.092], [1.778, 7.606, 21.621], [4.42, 7.169, 19.03], [8.463, 4.106, 23.153], [5.957, 6.292, 16.744], [0.404, 4.101, 23.099], [3.104, 6.252, 16.974], [9.447, 1.025, 18.882], [4.519, 7.865, 16.33], [2.713, 0.532, 17.558], [1.492, 0.668, 19.449], [7.026, 7.601, 21.623], [9.769, 3.293, 16.994], [2.89, 2.358, 21.341], [4.215, 1.785, 17.06], [0.513, 5.935, 17.471], [4.047, 0.54, 19.209], [0.366, 2.348, 21.143], [5.349, 2.155, 18.915], [8.145, 5.852, 21.331], [6.794, 7.745, 19.544], [5.612, 2.364, 21.142], [7.028, 0.606, 21.623], [2.89, 9.356, 21.33], [10.382, 9.862, 19.161], [5.654, 0.607, 23.09], [8.04, 3.769, 17.884], [5.144, 9.312, 19.135], [8.464, 7.599, 23.15], [1.369, 2.155, 17.251], [8.14, 2.357, 21.336], [3.214, 7.609, 23.148], [6.805, 2.271, 17.562], [4.361, 2.357, 22.727], [1.6, 7.274, 19.391], [1.775, 0.605, 21.623], [3.334, 9.056, 17.626], [3.214, 0.604, 23.149], [8.145, 5.848, 18.186], [0.363, 9.357, 21.137], [5.655, 7.606, 23.094], [10.07, 6.087, 19.178], [1.567, 7.684, 16.942], [3.214, 4.109, 23.158], [4.363, 5.856, 22.727], [10.644, 9.894, 15.251], [5.613, 9.351, 21.134], [5.067, 1.382, 14.078], [6.512, 0.499, 19.513], [6.813, 4.021, 19.525], [0.37, 5.851, 21.144], [2.743, 8.069, 15.332], [0.404, 0.601, 23.097], [8.137, 9.353, 21.341], [6.559, 0.615, 15.91], [8.622, 9.649, 15.26], [5.342, 8.669, 14.703], [9.902, 5.448, 15.337], [3.152, 2.629, 14.83], [0.708, 9.664, 17.312], [5.894, 9.186, 17.287], [1.542, 5.901, 12.322], [7.402, 4.48, 16.032], [6.982, 5.766, 15.908], [9.529, 5.069, 12.358], [7.409, 8.426, 13.642], [3.37, 9.77, 13.738], [5.76, 1.628, 12.996], [8.062, 8.118, 17.152], [6.884, 0.801, 12.774], [0.075, 7.822, 15.6]]}, "run_times": ["melt and quench of 2 cells with the learned potential PET-MAD, 64 runs (161 atoms): 2,542 to 6,473 s each on 4 vCPUs (AMD EPYC, Intel Xeon).", "r²SCAN relaxation, 127 runs (161 atoms): 115 to 875 s each on 16 vCPUs (AMD EPYC, Intel Xeon).", "HSE06 single point, 4 runs (161 atoms): 391 to 465 s each on 16 vCPUs (AMD EPYC)."]}